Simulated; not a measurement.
{"formula": "RbC8", "space_group": "Fddd", "property": "the elastic constants, and the bulk, shear and Young's moduli, in HSE06+D3", "method": {"name": "small strains in HSE06, starting from the crystal as relaxed in HSE06+D3", "program": "dft", "run_in": "HSE06+D3", "as_run": ["The DFT code strained the relaxed crystal in HSE06+D3. Its stresses are corrected for a coarse k-mesh by runs of r²SCAN+rVV10. r²SCAN+rVV10 has next to no gap there, so a second coarse mesh checks that correction."], "by_quantity": ["bulk modulus: HSE06+D3, Hill's mean"], "in_general": "The crystal is relaxed in HSE06, with D3 dispersion if its ground state is in HSE06+D3 or has layers, chains or molecules, and strained slightly along each independent direction, in its magnetic order. Each cell's atoms are relaxed on a coarse k-mesh, and r²SCAN's change of stress on a fine one corrects for that, except in magnetic, correlated or nearly gapless insulators. The moduli are Hill's means at 0 K. The DFT code relaxes the crystal and each strained cell's atoms, and gives the stresses. Our own scripts combine them and fit the constants.", "caveats": ["Those differ slightly, which adds to the error of any difference between the runs, and can by itself fail a check."]}, "notes": ["The DFT code strained the relaxed crystal in HSE06+D3. Its stresses are corrected for a coarse k-mesh by runs of r²SCAN+rVV10. r²SCAN+rVV10 has next to no gap there, so a second coarse mesh checks that correction."], "caution": "Some of these results are doubtful; see the notes after them.", "values": {"bulk_modulus_in_HSE06+D3_in_GPa": 115, "shear_modulus_in_HSE06+D3_in_GPa": 79, "Young's_modulus_in_HSE06+D3_in_GPa": 193}, "structure": {"origin_choice": 2, "cell": {"a": 4.935, "b": 8.547, "c": 22.006}, "sites": [["Rb", "8a", 0.125, 0.125, 0.125], ["C", "32h", 0.1249, 0.2917, 0], ["C", "32h", 0.125, 0.2916, 0.5008]], "relaxed_in": "HSE06+D3", "starting_structure": "a calculated one from the Alexandria database"}, "notes_on_the_results": {"notes": ["Elastic constants in GPa (atoms relaxed under strains of about 2%, x along a and y in the plane of a and b): C₁₁ = 658, C₁₂ = 92.6, C₁₃ = 3.1, C₂₂ = 659, C₂₃ = 3.6, C₃₃ = 61.7, C₄₄ = 6.7, C₅₅ = 5.7, C₆₆ = 283.", "A polycrystal, by Hill's mean: bulk modulus 115 GPa, shear modulus 79.3 GPa, Young's modulus 193 GPa, Poisson's ratio 0.22. The crystal is so anisotropic that the mean is only a rough guide, since Reuss's and Voigt's bounds put the bulk modulus between 53.8 and 175 GPa and the shear modulus between 14.2 and 144 GPa.", "With 96 k-points on the coarse mesh in place of 75, the bulk and shear moduli are 114 and 78.8 GPa, and single strains' stiffnesses move by up to 3%.", "Held at HSE06+D3's lattice and not its own, and with its atoms relaxed, r²SCAN+rVV10 gives a bulk modulus of 116 GPa and a shear modulus of 77.4 GPa."], "on_the_method": {"caveats": ["With 96 k-points on the coarse mesh in place of 75, the bulk and shear moduli are 114 and 78.8 GPa, and single strains' stiffnesses move by up to 3%."]}}, "run_times": {"this_calculation": ["r²SCAN+rVV10 relaxation in a fixed cell for the elastic constants, 7 runs (18 atoms, 12×12×12 k-mesh): from 60 s to 3.6 min (both of those: 5 steps) on 16 vCPUs, summing to 17 min.", "HSE06+D3 relaxation in a fixed cell for the elastic constants, 6 runs (18 atoms, 75 k-points): from 3.9 min (7 steps) to 7.3 min (5 steps) on 16 vCPUs, summing to 31 min.", "r²SCAN+rVV10 single point for the elastic constants, 6 runs (18 atoms, 75 k-points): 7 to 8 s each on 4 vCPUs (Intel Xeon), summing to 45 s.", "r²SCAN+rVV10 single point for the elastic constants, 6 runs (18 atoms, 96 k-points): 3 to 6 s each on 16 vCPUs (AMD EPYC), summing to 26 s.", "r²SCAN+rVV10 single point for the elastic constants, 6 runs (18 atoms, 12×12×12 k-mesh): 18 to 48 s each on 16 vCPUs, summing to 3.0 min.", "HSE06+D3 single point for the elastic constants, 6 runs (18 atoms, 96 k-points): 73 s to 2.2 min each on 16 vCPUs, summing to 11 min.", "Together these used 17 vCPU-hours."]}}